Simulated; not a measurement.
{"formula": "YAc(BO3)2", "space_group": "C2/c", "property": "Bader charges", "method": {"name": "r²SCAN, with Bader's analysis of the density", "program": "our DFT code", "known_error": "In our tests on over 100 crystals, our DFT code's and VASP's mean charges of an element differed by 0.01 e in the median, and by about 0.3 e at most, in perchlorates, where our DFT code's match a calculation with all the electrons."}, "notes": ["A Bader charge is not an oxidation state: in a salt it's usually smaller, and in an alloy it also counts how the atoms share the space.", "Our own script averages the atoms' charges, and gives any maximum of the density on a bond between two like atoms of a non-metal or metalloid to those atoms.", "The values leave out spin–orbit coupling.", "The remaining notes are on the crystal's structure and ground state.", "The gap in r²SCAN is typically 20 to 30% too narrow, by our tests."], "structure": {"cell": {"a": 8.25, "b": 9.809, "c": 6.523, "beta": 108.97}, "sites": [["Y", "4e", 0, 0.0906, 0.25], ["Ac", "4e", 0, 0.6517, 0.25], ["B", "8f", 0.2461, 0.381, 0.2276], ["O", "8f", 0.0952, 0.114, 0.6147], ["O", "8f", 0.1634, 0.2591, 0.1715], ["O", "8f", 0.1894, 0.4967, 0.1073]], "relaxed_in": "r²SCAN", "starting_structure": "a calculated one from the Alexandria database"}, "values": {"mean_charges_e": {"Y": 2.33, "Ac": 2.38, "B": 2.4, "O": -1.59}, "mean_basin_volumes_Å3": {"Y": 12.2, "Ac": 21.0, "B": 1.6, "O": 14.8}}, "ground_state": {"method": "r²SCAN", "program": "our DFT code", "energy_above_hull_meV_per_atom": 27, "magnetic_order": "none"}, "run_times": {"this_property": ["Our DFT code, r²SCAN single point with Bader charges (20 atoms, 160 k-points): 19 s on 16 vCPUs (Intel Xeon)."]}}